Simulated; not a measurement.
{"formula": "Ag4Br5F2", "space_group": "C2/m", "property": "band gap", "method": {"name": "HSE06, without phonons or spin–orbit coupling", "program": "dft", "known_error": "In our tests HSE06 left no gap in two magnets that are measured to have one of about 1 eV or more."}, "notes": ["The calculation keeps the crystal's symmetry, so it could miss a gap that needs orbitals or charges to order, or atoms to pair.", "The remaining notes are on the crystal's structure and ground state.", "Without a U, r²SCAN+rVV10 can turn an insulating oxide or halide with moments into a metal.", "r²SCAN+rVV10 can give a metal moments that are too large, or that the real one lacks, and can choose the wrong order."], "structure": {"cell": {"a": 13.011, "b": 3.721, "c": 10.584, "beta": 97.35}, "sites": [["Ag", "4i", 0.2082, 0, 0.661], ["Ag", "4i", 0.3669, 0, 0.0567], ["Br", "2a", 0, 0, 0], ["Br", "4i", 0.155, 0, 0.35], ["Br", "4i", 0.431, 0, 0.3342], ["F", "4i", 0.2224, 0, 0.8949]], "relaxed_in": "r²SCAN+rVV10", "starting_structure": "a calculated one from the Alexandria database"}, "values": {"band_gap_eV": 0.0, "sizes_of_the_largest_moments_within_atomic_spheres_μB": {"Ag": 0.29, "Br": 0.21}}, "ground_state": {"method": "r²SCAN+rVV10", "program": "dft", "energy_above_hull_meV_per_atom": 8, "band_gap_eV": 0.0, "magnetic_order": "antiferromagnetic"}, "notes_on_the_results": {"notes": ["The remaining notes are on the crystal's structure and ground state.", "The crystal's relaxation began in space group P-1 with 11 atoms in the primitive cell, and ended within 0.03 Å of the higher symmetry of space group C2/m."]}, "run_times": {"this_property": ["HSE06 single point with band energies (22 atoms, 32 k-points, bands at 9 k-points, spin-polarised): 3.0 min on 32 vCPUs (Intel Xeon).", "PBEsol+U single point (22 atoms, 6 k-points, spin-polarised): 18 s on 4 vCPUs (Intel Xeon).", "HSE06 single point (22 atoms, 32 k-points, spin-polarised): 1.7 min on 32 vCPUs (Intel Xeon).", "Together these used 2.5 vCPU-hours."]}}